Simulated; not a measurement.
{"material": "amorphous SiO₂/largely crystalline HfO₂ with an oxide layer of 75% In and 25% La", "family": "dipole layers between amorphous silica and largely crystalline hafnia", "design": {"dopant": "La", "codopant": "In", "share": 75}, "added_cations_1e14_per_cm2": {"In": 5.44, "La": 1.81}, "method": "Learned potentials made this structure. NEP89 quenched the two films, and PET-MAD relaxed them, and then, with every mass set to 25 u, melted the middle of the stack at 5000 K, held it at 3200 K for 4.5 ps, cooled it to 1400 K in 9 ps and then to 100 K, and relaxed it. r²SCAN at 500 eV (PAW, Γ point, dipole correction) then relaxed it for up to 12 steps, towards 0.12 eV/Å. Atoms tagged 0 stayed where the potentials put them, and those tagged 2 moved as one body. The undoped stacks' and crystalline oxides' values were calculated beforehand in the DFT code, with the same PAW files. A threshold shift is the vacuum step of a blank, which is the same stack with a layer of HfO₂, less this stack's.", "check_against_measurements": "This method missed its check: for six elements, differences between mean shifts were 0.32 V off, where 0.25 was allowed and predicting no change gives 0.44. That supports a large change's direction, and not its size. The other quantities are unchecked. No measured shift was compared for In.", "limits": "There is no silicon channel, gate metal or fixed charge, and the layer was put at the interface by hand. The potentials have no explicit long-range electrostatics. PET-MAD's energies favour large dipoles more than r²SCAN's do, so it probably exaggerates differences between layers. The slab's free faces can set its gap. The melt's height is fixed by an assumed volume for each oxide, which the added thickness mostly repeats.", "note": "This is one small glass. Its step scatters from glass to glass by 0.6 to 1.2 V, depending on the layer, so only the mean of many is a prediction. A state's shares are as the DFT code divides it among the atoms, and another division would give other shares.", "zero_of_the_shifts": "The blank only adds HfO₂ to HfO₂, which should shift nothing, yet its vacuum step lies 0.26 ± 0.05 V from that of the stack with no layer, for an unknown cause. So the zero of these shifts is unsure by about that much, and those from the blank were mostly more negative than the measured ones. This layer's mean shift is negative from the blank and positive from the stack with no layer, so the calculation doesn't show which way it moves a threshold.", "threshold_shift_of_all_cells_V": {"mean": -0.252, "standard_error": 0.069, "cells": 127, "mean_from_the_stack_with_no_layer": 0.016}, "r2SCAN": {"vacuum_step_hafnia_less_silica_eV": -1.193, "slab_gap_eV": 3.002, "highest_filled_state_shares": {"O": 0.95, "Si": 0.0, "Hf": 0.04, "La": 0.0, "In": 0.0}, "lowest_empty_state_shares": {"O": 0.47, "Si": 0.05, "Hf": 0.0, "La": 0.0, "In": 0.47}, "threshold_shift_V": -0.496, "largest_force_left_eV_per_angstrom": 0.161, "dopants": {"In": {"effective_coordination_number": 4.74, "oxygen_bond_angstrom": 2.137, "share_of_its_oxygens_on_Si": 0.37, "share_of_its_oxygens_on_Hf": 0.67}, "La": {"effective_coordination_number": 5.49, "oxygen_bond_angstrom": 2.437, "share_of_its_oxygens_on_Si": 0.62, "share_of_its_oxygens_on_Hf": 0.46}}, "Si_O_Si_bridges": 42, "oxygens_on_one_Si": 13, "O_O_bonds": 0}, "structure_from_the_learned_potentials": {"cell_angstrom": [10.5, 10.5, 29.0], "elements": "O O O O O O O O O Si O O Si Si O Si Si Si O O O O O O O Si O O O O O Si O O O O O O O O O O Si Si Si O Si O O O Si O O O Si Si O O Si Si Si O Si O Si Si O O Si O Si Si O Hf O O O O O O O Hf Hf O O O Hf Hf O Hf O O O Hf Hf O Hf O O O Hf O O O O O O Hf O O O O Hf O O Hf O Hf Hf O O O O Hf O Hf O O O O O Hf O Hf Hf O Hf Hf O Hf O Hf O O O La O O O O O O La O O O In In In O In In In O", "tags": "10010001001010111010110111011000110111100011001000000010111011111011000022212112122111212112221111111212121121222111112212211211122222122122212211111111111111111111", "positions_angstrom": [[1.226, 0.214, 10.461], [7.977, 2.748, 6.981], [0.426, 9.484, 7.564], [3.976, 9.55, 13.047], [2.584, 2.646, 5.854], [4.185, 0.449, 6.315], [9.515, 9.741, 5.377], [1.61, 5.686, 9.963], [2.039, 4.202, 7.88], [7.746, 1.691, 8.177], [9.321, 10.102, 14.781], [6.371, 1.012, 7.72], [2.418, 1.036, 9.625], [0.568, 9.525, 5.937], [4.668, 1.971, 15.315], [5.253, 4.914, 9.782], [1.786, 6.414, 11.425], [9.56, 9.828, 8.351], [6.461, 10.31, 10.36], [1.297, 8.131, 5.44], [8.741, 6.105, 10.201], [2.12, 2.48, 10.455], [8.597, 4.931, 5.74], [4.198, 7.298, 17.442], [7.439, 2.113, 9.735], [0.306, 2.897, 14.643], [0.085, 3.268, 6.352], [5.679, 4.903, 13.486], [5.788, 5.839, 10.982], [8.351, 9.051, 7.596], [9.152, 0.88, 8.181], [5.559, 10.349, 6.973], [0.477, 2.145, 16.053], [9.49, 3.914, 11.528], [2.138, 6.81, 7.615], [9.704, 9.337, 9.891], [0.24, 6.134, 12.232], [3.523, 2.533, 12.729], [0.258, 1.807, 13.447], [9.245, 4.48, 8.324], [2.243, 1.184, 8.006], [7.773, 6.522, 7.691], [9.245, 5.491, 11.633], [4.301, 8.186, 12.246], [9.147, 3.828, 6.815], [1.614, 5.299, 5.557], [3.209, 3.414, 11.416], [8.038, 7.598, 5.354], [1.598, 0.23, 5.604], [6.657, 4.666, 8.951], [1.607, 3.85, 6.362], [4.051, 5.562, 8.874], [10.165, 6.702, 6.72], [6.602, 9.758, 5.833], [7.213, 1.105, 11.028], [1.216, 6.734, 6.28], [8.725, 0.98, 11.644], [5.656, 7.486, 12.876], [5.044, 9.758, 9.775], [2.69, 1.112, 6.437], [6.306, 6.006, 12.526], [3.047, 7.114, 12.282], [10.4, 9.122, 14.138], [3.888, 0.448, 9.922], [0.461, 9.256, 10.943], [8.066, 5.465, 8.871], [2.531, 4.766, 11.977], [6.369, 1.401, 12.419], [8.619, 6.443, 6.318], [5.19, 9.317, 8.205], [2.451, 5.576, 8.628], [8.099, 9.102, 5.984], [5.529, 3.994, 21.828], [4.059, 7.494, 23.216], [2.764, 2.247, 23.591], [6.693, 7.553, 18.085], [5.206, 9.244, 23.641], [9.988, 5.578, 16.327], [1.631, 4.012, 17.949], [8.059, 3.995, 21.639], [9.31, 9.265, 19.963], [6.646, 5.744, 22.119], [1.395, 2.247, 22.116], [1.588, 2.318, 19.956], [9.371, 8.062, 17.749], [9.269, 3.529, 14.658], [1.396, 9.246, 22.114], [3.038, 7.526, 19.403], [10.457, 2.244, 23.642], [5.539, 9.214, 17.429], [4.515, 3.595, 10.44], [2.765, 9.249, 23.588], [2.763, 5.75, 23.59], [4.059, 0.494, 23.218], [8.074, 4.144, 19.59], [7.25, 2.266, 20.043], [5.5, 2.427, 17.094], [6.792, 3.994, 18.037], [4.641, 4.329, 16.814], [1.675, 5.83, 19.924], [7.832, 0.415, 19.493], [2.809, 7.496, 21.631], [4.076, 2.367, 18.79], [5.204, 5.743, 23.641], [6.802, 9.124, 15.907], [8.014, 5.747, 23.595], [9.546, 0.751, 18.419], [8.342, 4.192, 16.387], [0.279, 3.996, 21.829], [4.1, 9.26, 19.175], [0.28, 7.496, 21.828], [10.458, 9.246, 23.641], [9.31, 7.495, 23.221], [1.578, 9.065, 20.016], [4.041, 9.626, 16.201], [5.626, 5.789, 17.938], [6.275, 0.599, 18.008], [0.54, 2.18, 18.015], [4.058, 3.993, 23.219], [8.059, 0.496, 21.637], [7.211, 5.816, 16.216], [8.015, 2.248, 23.596], [8.061, 7.494, 21.637], [2.925, 3.974, 19.466], [9.284, 5.847, 19.435], [6.647, 2.246, 22.121], [6.818, 5.757, 19.947], [1.587, 0.4, 18.01], [1.599, 7.754, 17.822], [2.809, 0.496, 21.632], [5.531, 0.496, 21.829], [9.312, 0.494, 23.22], [0.28, 0.496, 21.825], [1.394, 5.747, 22.115], [8.15, 7.602, 19.509], [5.206, 2.245, 23.646], [6.647, 9.245, 22.119], [2.694, 8.209, 16.099], [5.533, 7.495, 21.828], [9.309, 3.995, 23.223], [8.015, 9.248, 23.594], [0.203, 9.429, 18.56], [2.807, 3.996, 21.635], [10.456, 5.746, 23.644], [4.553, 8.516, 10.656], [3.791, 4.405, 14.579], [2.511, 6.497, 15.107], [1.355, 4.088, 14.435], [7.978, 5.925, 12.601], [7.246, 2.516, 16.009], [1.292, 9.082, 14.964], [9.711, 7.622, 14.424], [8.151, 1.342, 14.175], [4.161, 5.635, 19.392], [9.373, 3.51, 18.114], [0.074, 9.396, 12.515], [10.472, 2.145, 11.459], [4.548, 0.919, 13.527], [0.421, 5.797, 18.163], [1.338, 7.959, 10.749], [0.545, 6.008, 14.543], [3.105, 0.554, 19.488], [8.216, 7.682, 15.989], [6.809, 9.248, 20.007]]}, "structure_after_r2SCAN": {"cell_angstrom": [10.5, 10.5, 29.0], "elements": "O O O O O O O O O Si O O Si Si O Si Si Si O O O O O O O Si O O O O O Si O O O O O O O O O O Si Si Si O Si O O O Si O O O Si Si O O Si Si Si O Si O Si Si O O Si O Si Si O Hf O O O O O O O Hf Hf O O O Hf Hf O Hf O O O Hf Hf O Hf O O O Hf O O O O O O Hf O O O O Hf O O Hf O Hf Hf O O O O Hf O Hf O O O O O Hf O Hf Hf O Hf Hf O Hf O Hf O O O La O O O O O O La O O O In In In O In In In O", "tags": "10010001001010111010110111011000110111100011001000000010111011111011000022212112122111212112221111111212121121222111112212211211122222122122212211111111111111111111", "positions_angstrom": [[1.264, 0.239, 10.263], [7.977, 2.748, 6.981], [0.426, 9.484, 7.564], [3.931, 9.388, 13.325], [2.584, 2.646, 5.854], [4.185, 0.449, 6.315], [9.515, 9.741, 5.377], [1.517, 5.752, 9.882], [2.039, 4.202, 7.88], [7.746, 1.691, 8.177], [9.464, 10.487, 14.693], [6.371, 1.012, 7.72], [2.488, 1.082, 9.591], [0.568, 9.525, 5.937], [4.766, 2.59, 15.288], [5.265, 4.917, 9.783], [1.811, 6.423, 11.336], [9.56, 9.828, 8.351], [6.503, 10.314, 10.34], [1.297, 8.131, 5.44], [8.732, 6.211, 10.137], [2.19, 2.497, 10.416], [8.597, 4.931, 5.74], [4.515, 8.134, 16.851], [7.418, 2.13, 9.725], [0.365, 3.33, 14.277], [0.085, 3.268, 6.352], [5.81, 4.907, 13.421], [5.791, 5.896, 10.95], [8.351, 9.051, 7.596], [9.152, 0.88, 8.181], [5.559, 10.349, 6.973], [0.641, 2.675, 15.708], [9.452, 3.997, 11.32], [2.138, 6.81, 7.615], [9.71, 9.339, 9.882], [0.256, 6.194, 12.101], [3.543, 2.551, 12.742], [0.398, 2.124, 13.211], [9.245, 4.48, 8.324], [2.243, 1.184, 8.006], [7.773, 6.522, 7.691], [9.262, 5.562, 11.539], [4.298, 8.175, 12.29], [9.147, 3.828, 6.815], [1.614, 5.299, 5.557], [3.268, 3.386, 11.389], [8.038, 7.598, 5.354], [1.598, 0.23, 5.604], [6.657, 4.666, 8.951], [1.607, 3.85, 6.362], [4.051, 5.562, 8.874], [10.165, 6.702, 6.72], [6.602, 9.758, 5.833], [7.154, 1.143, 11.042], [1.216, 6.734, 6.28], [8.658, 1.082, 11.672], [5.675, 7.493, 12.879], [5.073, 9.799, 9.773], [2.69, 1.112, 6.437], [6.373, 6.046, 12.476], [3.073, 7.081, 12.224], [10.55, 9.598, 13.939], [3.96, 0.515, 9.886], [0.535, 9.347, 10.835], [8.066, 5.465, 8.871], [2.618, 4.799, 11.787], [6.273, 1.405, 12.417], [8.619, 6.443, 6.318], [5.19, 9.317, 8.205], [2.451, 5.576, 8.628], [8.099, 9.102, 5.984], [5.74, 4.808, 21.326], [4.271, 8.309, 22.713], [2.975, 3.062, 23.088], [6.985, 8.421, 17.508], [5.417, 10.058, 23.138], [10.126, 6.096, 15.972], [1.821, 4.79, 17.446], [8.27, 4.81, 21.136], [9.548, 10.028, 19.426], [6.857, 6.558, 21.616], [1.606, 3.062, 21.613], [1.783, 3.176, 19.48], [9.657, 8.708, 17.255], [9.348, 3.97, 14.286], [1.608, 10.06, 21.611], [3.222, 8.331, 18.928], [10.668, 3.058, 23.14], [5.707, 10.006, 16.978], [4.601, 3.57, 10.441], [2.976, 10.063, 23.085], [2.974, 6.564, 23.087], [4.27, 1.308, 22.716], [8.29, 4.949, 19.107], [7.431, 3.063, 19.523], [5.714, 3.192, 16.908], [7.005, 4.856, 17.567], [4.694, 5.058, 16.658], [1.872, 6.632, 19.428], [8.062, 1.195, 19.024], [3.02, 8.31, 21.128], [4.335, 3.134, 18.556], [5.415, 6.558, 23.138], [6.916, 10.077, 15.336], [8.225, 6.561, 23.092], [9.735, 1.477, 17.914], [8.461, 4.891, 15.904], [0.49, 4.811, 21.326], [4.307, 10.048, 18.645], [0.491, 8.311, 21.325], [10.669, 10.06, 23.138], [9.521, 8.31, 22.718], [1.774, 9.843, 19.511], [4.226, 10.483, 15.662], [5.846, 6.606, 17.469], [6.448, 1.315, 17.629], [0.705, 2.968, 17.62], [4.269, 4.808, 22.716], [8.271, 1.31, 21.134], [7.348, 6.581, 15.716], [8.227, 3.062, 23.093], [8.272, 8.309, 21.134], [3.158, 4.817, 18.921], [9.504, 6.616, 18.987], [6.858, 3.06, 21.618], [7.014, 6.608, 19.422], [1.808, 1.204, 17.608], [1.9, 8.519, 17.3], [3.02, 1.31, 21.13], [5.742, 1.31, 21.326], [9.523, 1.309, 22.717], [0.492, 1.31, 21.322], [1.606, 6.562, 21.612], [8.396, 8.385, 19.014], [5.417, 3.059, 23.143], [6.858, 10.06, 21.616], [3.033, 8.796, 15.453], [5.744, 8.309, 21.325], [9.52, 4.809, 22.72], [8.226, 10.062, 23.091], [0.446, 10.191, 18.005], [3.018, 4.81, 21.132], [10.668, 6.56, 23.141], [4.536, 8.641, 10.745], [3.784, 4.688, 14.411], [2.625, 6.95, 14.886], [1.412, 4.53, 14.095], [8.035, 6.034, 12.537], [7.411, 3.144, 15.785], [1.446, 9.696, 14.719], [9.893, 8.096, 14.126], [8.025, 1.638, 14.159], [4.356, 6.54, 18.923], [9.51, 4.193, 17.686], [0.203, 9.808, 12.339], [10.381, 2.197, 11.28], [4.518, 1.007, 13.794], [0.627, 6.653, 17.676], [1.399, 8.031, 10.766], [0.694, 6.469, 14.26], [3.316, 1.342, 19.031], [8.307, 8.501, 15.553], [7.039, 10.018, 19.516]]}, "run_times": ["melt and quench of 2 cells with the learned potential PET-MAD, 64 runs (164 atoms): 2,007 to 5,425 s each on 4 vCPUs (AMD EPYC, Intel Xeon).", "r²SCAN relaxation, 127 runs (164 atoms): 134 to 1,088 s each on 16 vCPUs (AMD EPYC, Intel Xeon).", "HSE06 single point, 4 runs (164 atoms): 428 to 749 s each on 16 vCPUs (AMD EPYC)."]}